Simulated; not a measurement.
{"material": "amorphous SiO₂/largely crystalline HfO₂ with an oxide layer of 75% Ca and 25% Nb", "family": "dipole layers between amorphous silica and largely crystalline hafnia", "design": {"dopant": "Nb", "codopant": "Ca", "share": 75}, "added_cations_1e14_per_cm2": {"Ca": 5.44, "Nb": 1.81}, "method": "Learned potentials made this structure. NEP89 quenched the two films, and PET-MAD relaxed them, and then, with every mass set to 25 u, melted the middle of the stack at 5000 K, held it at 3200 K for 4.5 ps, cooled it to 1400 K in 9 ps and then to 100 K, and relaxed it. r²SCAN at 500 eV (PAW, Γ point, dipole correction) then relaxed it for up to 12 steps, towards 0.12 eV/Å. Atoms tagged 0 stayed where the potentials put them, and those tagged 2 moved as one body. The undoped stacks' and crystalline oxides' values were calculated beforehand in the DFT code, with the same PAW files. A threshold shift is the vacuum step of a blank, which is the same stack with a layer of HfO₂, less this stack's.", "check_against_measurements": "This method missed its check: for six elements, differences between mean shifts were 0.32 V off, where 0.25 was allowed and predicting no change gives 0.44. That supports a large change's direction, and not its size. The other quantities are unchecked. No measured shift was compared for Ca. No measured shift was compared for Nb.", "limits": "There is no silicon channel, gate metal or fixed charge, and the layer was put at the interface by hand. The potentials have no explicit long-range electrostatics. PET-MAD's energies favour large dipoles more than r²SCAN's do, so it probably exaggerates differences between layers. The slab's free faces can set its gap. The melt's height is fixed by an assumed volume for each oxide, which the added thickness mostly repeats.", "note": "This is one small glass. Its step scatters from glass to glass by 0.6 to 1.2 V, depending on the layer, so only the mean of many is a prediction. A state's shares are as the DFT code divides it among the atoms, and another division would give other shares.", "zero_of_the_shifts": "The blank only adds HfO₂ to HfO₂, which should shift nothing, yet its vacuum step lies 0.26 ± 0.05 V from that of the stack with no layer, for an unknown cause. So the zero of these shifts is unsure by about that much, and those from the blank were mostly more negative than the measured ones.", "threshold_shift_of_all_cells_V": {"mean": -0.777, "standard_error": 0.077, "cells": 128, "mean_from_the_stack_with_no_layer": -0.513}, "r2SCAN": {"vacuum_step_hafnia_less_silica_eV": -1.433, "slab_gap_eV": 3.205, "highest_filled_state_shares": {"Si": 0.04, "O": 0.94, "Hf": 0.0, "Nb": 0.0, "Ca": 0.02}, "lowest_empty_state_shares": {"Si": 0.01, "O": 0.32, "Hf": 0.03, "Nb": 0.63, "Ca": 0.01}, "threshold_shift_V": -0.407, "largest_force_left_eV_per_angstrom": 0.077, "dopants": {"Ca": {"effective_coordination_number": 5.35, "oxygen_bond_angstrom": 2.353, "share_of_its_oxygens_on_Si": 0.52, "share_of_its_oxygens_on_Hf": 0.56}, "Nb": {"effective_coordination_number": 4.6, "oxygen_bond_angstrom": 1.911, "share_of_its_oxygens_on_Si": 0.4, "share_of_its_oxygens_on_Hf": 0.5}}, "Si_O_Si_bridges": 42, "oxygens_on_one_Si": 12, "O_O_bonds": 0}, "structure_from_the_learned_potentials": {"cell_angstrom": [10.5, 10.5, 29.0], "elements": "Si O O O O Si Si O O O Si O Si O O Si Si O Si Si O O O O O O O Si O O Si O O O O O O O Si O Si Si O O Si O Si O O O O Si O O O O Si O O O Si O O Si O O Si O O Si Si Si O O O O Hf O O Hf Hf O O O O O Hf O O O O O Hf O O O Hf O O O O O O Hf O O Hf Hf Hf O O O O O Hf O O Hf Hf Hf O O Hf O O Hf O O O O Hf Hf O O Hf O Hf O Hf Hf O Hf Hf O O O Nb O O O Ca O O O Ca Nb Ca Ca O Ca O O Ca", "tags": "1111101001001000110101010100110100111100100110101001001000011110010110111121112112111211121211222122111121221212211111122222212121221122221222221111111111111111111", "positions_angstrom": [[7.132, 3.863, 15.142], [7.692, 7.927, 14.754], [2.587, 9.152, 10.963], [7.928, 0.199, 15.137], [10.091, 2.467, 14.775], [1.683, 9.349, 6.003], [9.233, 6.863, 9.759], [3.358, 4.165, 8.598], [4.925, 0.256, 5.76], [8.543, 8.184, 10.43], [9.61, 0.079, 6.187], [5.833, 0.377, 8.227], [2.92, 1.769, 13.199], [0.012, 7.313, 8.879], [5.95, 8.423, 5.431], [5.747, 9.278, 8.497], [7.871, 1.896, 10.104], [2.042, 2.848, 14.097], [7.364, 8.308, 6.275], [4.679, 1.567, 10.993], [2.105, 6.207, 7.846], [5.609, 0.263, 18.065], [8.967, 1.576, 6.009], [7.94, 4.721, 14.033], [4.511, 8.769, 7.552], [5.281, 8.818, 9.963], [7.072, 8.589, 7.858], [4.584, 9.181, 5.958], [8.338, 0.338, 10.422], [1.881, 0.868, 12.301], [1.116, 0.447, 8.308], [4.058, 2.465, 12.225], [8.209, 4.13, 6.699], [3.106, 8.949, 5.28], [7.974, 9.556, 12.675], [2.126, 6.169, 12.258], [6.165, 2.01, 10.535], [4.665, 0.073, 11.638], [8.014, 2.541, 6.931], [8.266, 6.064, 8.6], [7.412, 9.403, 14.194], [0.682, 6.831, 7.474], [0.907, 7.991, 6.396], [10.42, 9.569, 11.782], [4.2, 9.108, 11.144], [1.533, 2.036, 8.293], [8.838, 9.558, 11.305], [8.243, 2.182, 8.503], [1.47, 4.91, 10.127], [2.145, 10.183, 7.315], [6.48, 2.259, 6.523], [1.358, 10.178, 11.317], [10.131, 0.107, 7.744], [10.202, 5.732, 6.818], [5.97, 3.059, 14.386], [7.892, 6.78, 6.106], [8.597, 5.654, 7.05], [3.987, 2.076, 7.333], [8.492, 9.428, 5.867], [9.903, 6.083, 11.062], [0.814, 5.369, 11.548], [3.674, 6.319, 10.157], [8.387, 3.012, 11.074], [5.31, 1.259, 6.964], [0.48, 10.253, 5.309], [3.597, 1.748, 9.823], [3.064, 2.584, 8.531], [1.006, 0.186, 9.853], [4.318, 7.898, 12.245], [2.675, 5.5, 9.166], [3.734, 6.349, 11.822], [0.596, 3.683, 14.19], [0.592, 4.845, 15.307], [3.626, 0.906, 14.356], [1.97, 9.3, 21.907], [8.61, 0.291, 17.871], [7.195, 9.359, 18.528], [7.263, 0.204, 20.087], [8.968, 9.3, 21.905], [3.764, 9.401, 18.365], [1.982, 6.827, 19.555], [3.72, 8.974, 23.719], [3.621, 5.405, 20.103], [3.703, 7.937, 19.87], [0.165, 0.233, 20.031], [1.965, 1.327, 21.705], [0.335, 4.111, 18.358], [0.228, 7.896, 19.488], [0.231, 5.423, 19.998], [5.469, 4.048, 21.905], [5.526, 8.238, 18.099], [8.97, 4.052, 21.908], [5.459, 6.851, 19.636], [1.957, 0.065, 18.138], [3.718, 1.281, 23.659], [0.218, 6.533, 23.67], [3.72, 10.413, 22.189], [2.009, 5.378, 18.022], [7.219, 6.532, 23.665], [1.97, 4.052, 21.904], [2.08, 2.829, 17.905], [7.245, 7.933, 19.979], [9.812, 2.442, 17.64], [5.54, 1.602, 19.548], [0.222, 3.722, 23.718], [3.77, 0.176, 20.004], [5.468, 7.828, 23.295], [0.218, 10.415, 22.19], [6.979, 4.28, 18.093], [7.218, 3.722, 23.72], [5.278, 2.949, 17.88], [0.218, 8.976, 23.718], [8.966, 1.328, 21.708], [7.366, 2.688, 19.377], [3.678, 4.097, 18.541], [2.213, 8.056, 17.837], [5.797, 9.668, 14.223], [9.095, 1.478, 19.528], [8.959, 6.745, 19.527], [8.968, 7.828, 23.296], [8.97, 6.579, 21.711], [3.72, 6.532, 23.667], [5.468, 2.576, 23.295], [5.466, 1.327, 21.709], [0.218, 1.282, 23.662], [1.928, 1.452, 19.602], [7.217, 8.973, 23.72], [5.263, 5.43, 18.214], [5.466, 6.575, 21.712], [8.743, 8.118, 17.952], [8.969, 2.577, 23.294], [1.968, 7.829, 23.299], [3.729, 2.667, 19.916], [7.209, 5.411, 19.9], [0.219, 5.167, 22.196], [5.47, 9.298, 21.903], [3.72, 5.166, 22.194], [7.22, 1.281, 23.666], [0.278, 8.973, 17.661], [7.219, 5.164, 22.193], [1.968, 6.579, 21.714], [1.969, 2.577, 23.291], [7.22, 10.415, 22.192], [3.719, 3.723, 23.719], [0.387, 4.27, 12.674], [0.169, 7.722, 16.233], [9.236, 1.341, 16.107], [0.276, 2.788, 19.869], [3.814, 9.958, 16.364], [0.114, 0.099, 16.201], [9.02, 6.333, 15.717], [7.674, 2.792, 16.293], [4.866, 5.44, 12.48], [9.027, 5.197, 17.995], [6.66, 3.806, 12.248], [3.875, 9.1, 14.68], [2.117, 1.155, 16.119], [5.99, 6.453, 14.316], [6.772, 5.11, 16.174], [2.006, 6.669, 15.789], [2.186, 8.926, 14.207], [4.162, 7.341, 15.208], [5.675, 1.188, 15.658]]}, "structure_after_r2SCAN": {"cell_angstrom": [10.5, 10.5, 29.0], "elements": "Si O O O O Si Si O O O Si O Si O O Si Si O Si Si O O O O O O O Si O O Si O O O O O O O Si O Si Si O O Si O Si O O O O Si O O O O Si O O O Si O O Si O O Si O O Si Si Si O O O O Hf O O Hf Hf O O O O O Hf O O O O O Hf O O O Hf O O O O O O Hf O O Hf Hf Hf O O O O O Hf O O Hf Hf Hf O O Hf O O Hf O O O O Hf Hf O O Hf O Hf O Hf Hf O Hf Hf O O O Nb O O O Ca O O O Ca Nb Ca Ca O Ca O O Ca", "tags": "1111101001001000110101010100110100111100100110101001001000011110010110111121112112111211121211222122111121221212211111122222212121221122221222221111111111111111111", "positions_angstrom": [[7.244, 3.721, 14.853], [7.519, 7.78, 14.596], [2.61, 9.199, 10.792], [7.788, 0.016, 14.968], [10.065, 2.201, 14.43], [1.683, 9.349, 6.003], [9.234, 6.859, 9.739], [3.358, 4.165, 8.598], [4.925, 0.256, 5.76], [8.542, 8.18, 10.368], [9.61, 0.079, 6.187], [5.833, 0.377, 8.227], [2.932, 1.822, 13.054], [0.012, 7.313, 8.879], [5.95, 8.423, 5.431], [5.747, 9.278, 8.497], [7.917, 1.883, 10.089], [2.044, 2.855, 13.993], [7.364, 8.308, 6.275], [4.719, 1.596, 10.942], [2.105, 6.207, 7.846], [5.614, 0.007, 17.646], [8.967, 1.576, 6.009], [8.15, 4.568, 13.832], [4.511, 8.769, 7.552], [5.331, 8.797, 9.96], [7.072, 8.589, 7.858], [4.584, 9.181, 5.958], [8.349, 0.326, 10.391], [1.874, 0.984, 12.139], [1.116, 0.447, 8.308], [4.067, 2.542, 12.113], [8.209, 4.13, 6.699], [3.106, 8.949, 5.28], [7.935, 9.456, 12.56], [2.1, 6.199, 12.242], [6.211, 2.034, 10.5], [4.678, 0.099, 11.578], [8.014, 2.541, 6.931], [8.266, 6.064, 8.6], [7.282, 9.247, 14.011], [0.682, 6.831, 7.474], [0.907, 7.991, 6.396], [10.419, 9.558, 11.765], [4.196, 9.147, 11.056], [1.533, 2.036, 8.293], [8.859, 9.537, 11.241], [8.243, 2.182, 8.503], [1.472, 4.908, 10.13], [2.145, 10.183, 7.315], [6.48, 2.259, 6.523], [1.369, 10.17, 11.306], [10.131, 0.107, 7.744], [10.202, 5.732, 6.818], [6.066, 2.992, 14.058], [7.892, 6.78, 6.106], [8.597, 5.654, 7.05], [3.987, 2.076, 7.333], [8.492, 9.428, 5.867], [9.887, 6.081, 11.049], [0.8, 5.381, 11.534], [3.658, 6.351, 10.133], [8.475, 2.996, 11.038], [5.31, 1.259, 6.964], [0.48, 10.253, 5.309], [3.629, 1.726, 9.781], [3.064, 2.584, 8.531], [0.947, 0.169, 9.843], [4.268, 7.943, 12.173], [2.675, 5.5, 9.166], [3.7, 6.386, 11.788], [0.518, 3.517, 14.102], [0.46, 4.464, 15.421], [3.67, 0.944, 14.177], [1.971, 9.058, 21.509], [8.68, 0.004, 17.539], [7.192, 9.098, 18.111], [7.237, -0.066, 19.683], [8.97, 9.058, 21.507], [3.743, 9.15, 17.977], [1.974, 6.583, 19.186], [3.722, 8.732, 23.321], [3.629, 5.171, 19.717], [3.7, 7.7, 19.489], [0.162, 0.001, 19.67], [1.967, 1.085, 21.307], [0.338, 3.898, 17.872], [0.211, 7.662, 19.101], [0.245, 5.187, 19.581], [5.47, 3.806, 21.507], [5.503, 7.981, 17.685], [8.971, 3.81, 21.511], [5.443, 6.609, 19.244], [1.88, -0.188, 17.792], [3.72, 1.039, 23.262], [0.219, 6.291, 23.272], [3.722, 10.171, 21.791], [2.043, 5.138, 17.656], [7.221, 6.29, 23.267], [1.972, 3.81, 21.506], [2.103, 2.582, 17.525], [7.241, 7.685, 19.557], [9.85, 2.161, 17.258], [5.542, 1.326, 19.153], [0.223, 3.48, 23.32], [3.781, -0.065, 19.591], [5.47, 7.585, 22.897], [0.22, 10.173, 21.792], [6.993, 4.032, 17.762], [7.219, 3.48, 23.322], [5.283, 2.686, 17.492], [0.22, 8.733, 23.32], [8.968, 1.086, 21.31], [7.369, 2.42, 19.003], [3.688, 3.834, 18.179], [2.194, 7.804, 17.476], [5.685, 9.558, 13.991], [9.118, 1.249, 19.163], [8.969, 6.496, 19.145], [8.97, 7.586, 22.898], [8.972, 6.337, 21.313], [3.722, 6.29, 23.269], [5.47, 2.334, 22.897], [5.468, 1.085, 21.311], [0.22, 1.04, 23.264], [1.908, 1.23, 19.218], [7.219, 8.731, 23.322], [5.258, 5.177, 17.838], [5.468, 6.333, 21.314], [8.742, 7.832, 17.524], [8.971, 2.334, 22.896], [1.97, 7.587, 22.901], [3.739, 2.423, 19.549], [7.2, 5.162, 19.542], [0.221, 4.925, 21.798], [5.472, 9.056, 21.505], [3.721, 4.923, 21.796], [7.221, 1.039, 23.268], [0.27, 8.744, 17.276], [7.221, 4.922, 21.795], [1.969, 6.337, 21.316], [1.971, 2.335, 22.893], [7.222, 10.173, 21.794], [3.72, 3.481, 23.321], [0.376, 4.317, 12.688], [0.216, 7.528, 15.805], [9.224, 1.074, 15.782], [0.276, 2.567, 19.44], [3.648, 9.76, 16.016], [0.084, -0.174, 15.776], [8.956, 6.228, 15.464], [7.71, 2.624, 16.006], [4.832, 5.469, 12.428], [9.007, 4.955, 17.646], [6.75, 3.913, 12.033], [3.76, 9.047, 14.276], [2.045, 0.961, 15.799], [5.794, 6.322, 14.345], [6.805, 4.941, 15.886], [1.972, 6.32, 15.586], [2.177, 9.239, 13.523], [3.852, 7.257, 14.813], [5.646, 1.145, 15.411]]}, "run_times": ["melt and quench of 2 cells with the learned potential PET-MAD, 64 runs (163 atoms): 3,437 to 7,328 s each on 4 vCPUs (AMD EPYC).", "r²SCAN relaxation, 128 runs (163 atoms): 124 to 927 s each on 16 vCPUs (AMD EPYC, Intel Xeon).", "HSE06 single point, 4 runs (163 atoms): 582 to 1,084 s each on 16 vCPUs (AMD EPYC, Intel Xeon)."]}